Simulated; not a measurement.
{"formula": "Fe3(SO4)4·2H2O", "space_group": "P2_1/c", "property": "Bader charges", "method": {"name": "r²SCAN+U (U = 2.5 eV on Fe), with Bader's analysis of the density", "program": "our DFT code", "known_error": "In our tests on over 100 crystals, our DFT code's and VASP's mean charges of an element differed by 0.01 e in the median, and by about 0.3 e at most, in perchlorates, where our DFT code's match a calculation with all the electrons."}, "notes": ["Sites are numbered by element in the order of the structure's list, and are given only where an element's atoms differ by 0.05 e or more.", "A Bader charge is not an oxidation state: in a salt it's usually smaller, and in an alloy it also counts how the atoms share the space.", "Our own script averages the atoms' charges, and gives any maximum of the density on a bond between two like atoms of a non-metal or metalloid to those atoms.", "The remaining notes are on the crystal's structure and ground state.", "In our tests on oxides, the gap in r²SCAN with a U missed measured ones by 0.5 eV on average, and was about as often too wide as too narrow.", "r²SCAN+U can choose the wrong magnetic order, or give one to a crystal that really has none."], "structure": {"cell": {"a": 5.143, "b": 14.312, "c": 9.655, "beta": 118.98}, "sites": [["Fe", "2a", 0, 0, 0], ["Fe", "4e", 0.2787, 0.154, 0.5265], ["H", "4e", 0.1144, 0.6722, 0.4364], ["H", "4e", 0.36, 0.6059, 0.4389], ["S", "4e", 0.0154, 0.6708, 0.7309], ["S", "4e", 0.4017, 0.5674, 0.1789], ["O", "4e", 0.0151, 0.0707, 0.7992], ["O", "4e", 0.0931, 0.1987, 0.6574], ["O", "4e", 0.1083, 0.6041, 0.1432], ["O", "4e", 0.1585, 0.2211, 0.9208], ["O", "4e", 0.2244, 0.6151, 0.4818], ["O", "4e", 0.3299, 0.7025, 0.8023], ["O", "4e", 0.3736, 0.0263, 0.6107], ["O", "4e", 0.4182, 0.0637, 0.1475], ["O", "4e", 0.4596, 0.131, 0.3864]], "relaxed_in": "r²SCAN+U (U = 2.5 eV on Fe)", "starting_structure": "a measured one from the Crystallography Open Database"}, "values": {"mean_charges_e": {"Fe": 1.93, "H": 0.64, "S": 4.13, "O": -1.38}, "charges_of_unlike_sites_e": {"Fe1": 1.59, "Fe2": 2.1, "O1": -1.4, "O2": -1.4, "O3": -1.4, "O4": -1.39, "O5": -1.24, "O6": -1.38, "O7": -1.41, "O8": -1.41, "O9": -1.4}, "mean_basin_volumes_Å3": {"Fe": 8.2, "H": 1.8, "S": 3.4, "O": 14.7}}, "ground_state": {"method": "r²SCAN+U", "program": "our DFT code", "energy_above_hull_meV_per_atom": 4, "magnetic_order": "antiferromagnetic"}, "run_times": {"this_property": ["Our DFT code, r²SCAN+U single point with Bader charges (116 atoms, 40 k-points, spin-polarised): 14 min on 16 vCPUs (AMD EPYC)."]}}